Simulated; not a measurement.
{"material": "amorphous Hf₀.₉In₀.₁O₁.₉₅ on GaN", "family": "amorphous insulators on GaN and silicon carbide", "design": {"channel": "GaN", "host": "Hf", "guest": "In", "share": 0.1, "nitrogen": 0}, "what": "one periodic stack of partly crystallised Hf₀.₉In₀.₁O₁.₉₅ and GaN(0001), with two interfaces", "formula": "Ga120Hf32In4H18N120O79", "method": "Quenched from the melt with the learned potential PET-MAD, and partly relaxed in r²SCAN with the channel's inner planes held. The barriers use this stack's line-up, HSE06 edges for the channel, and dielectric-dependent PBE0 edges for the vibrating glass. The channel is two mirrored halves, whose backs are capped with hydrogen and face each other across a gap.", "check_against_measurements": {"summary": "Barriers for holes were compared with 18 photoemission values from three groups, mostly of simple oxides on GaN. A change of insulator within one group's values was 0.63 eV off, against 1.03 eV for predicting no change, but among the metal oxides alone it was hardly better than predicting no change. Barriers for electrons failed the same check (1.6 eV off, no better than no change), and oxynitrides, the interface's own dipole and the other properties are unchecked.", "properties": {"barrier for holes": {"bar": "missed, with an error in a change of 0.63 eV, where 0.5 was allowed and predicting no change gives 1.03", "least_change_taken_as_resolved": "0.65 eV"}}, "failed": {"barrier for electrons": "an error in a change of 1.63 eV, against a bar of 0.50 and 1.60 for predicting no change"}}, "known_limit": "Against 12 measured cases on GaN and SiC, ten of this method's conduction edges were within about 0.8 eV, as often high as low. MgO's was about 3 eV too low, and that of an oxide of Al and Ti 1.5 eV too high. So a change in the barrier for electrons between insulators was no better than predicting none.", "caveats": ["By our own rule, a cell is partly crystallised if its cations' strongest Bragg peak is over half a perfect crystal's. Glassy ones have 0.15 to 0.4 of it, and some lie between.", "The hybrid's gaps of these glasses can miss those of real films by about 2 eV either way. Silica's is 9.9 eV against a measured 8.9 (Afanas'ev and Stesmans, 2000), and MgO's barriers on GaN are 2.3 eV for holes and 0.1 for electrons, against a measured 1.2 and 2.8 (Supardan and colleagues, 2019)."], "against_photoemission": "This very pair wasn't compared. In the check's HfO₂ on GaN, the barrier for holes is 0.31 eV above the median of 2 series of measurements (whose values span 1.3 eV). This design may miss by another amount.", "quench_ps": 13.8, "partly_crystallised": true, "strongest_bragg_peak_of_the_cations": 0.541, "barriers_ev": {"electrons": 1.667, "holes": 0.882}, "r2scan_gap_at_one_k_point_ev": 2.206, "largest_force_left_ev_angstrom": 0.039, "structure_from_learned_potential": {"lattice_angstrom": [[9.567, 5.524, 0.0], [-9.567, 5.524, 0.0], [0.0, 0.0, 44.474]], "sites_fractional": [["Ga", 0.008, 0.5085, 0.6317], ["Ga", 0.1747, 0.8397, 0.6307], ["Ga", 0.0059, 0.0061, 0.6315], ["Ga", 0.1686, 0.3367, 0.6307], ["Ga", 0.3394, 0.6745, 0.628], ["Ga", 0.3365, 0.1694, 0.6298], ["Ga", 0.5031, 0.5034, 0.6308], ["Ga", 0.666, 0.8337, 0.6311], ["Ga", 0.5062, 0.0094, 0.6313], ["Ga", 0.6755, 0.3405, 0.6293], ["Ga", 0.8377, 0.6716, 0.6311], ["Ga", 0.8383, 0.1745, 0.631], ["N", 0.171, 0.6725, 0.6157], ["N", 0.3388, 0.0047, 0.6158], ["N", 0.1703, 0.1713, 0.6162], ["N", 0.3359, 0.5031, 0.6166], ["N", 0.5068, 0.8436, 0.6159], ["N", 0.5041, 0.337, 0.6167], ["N", 0.669, 0.6704, 0.6161], ["N", 0.8357, 0.0034, 0.6179], ["N", 0.6724, 0.172, 0.6159], ["N", 0.8428, 0.5075, 0.6159], ["N", 0.0064, 0.8395, 0.6176], ["N", 0.0035, 0.3397, 0.6167], ["Ga", 0.1664, 0.6671, 0.5722], ["Ga", 0.3342, 0.0003, 0.5723], ["Ga", 0.1668, 0.1669, 0.5724], ["Ga", 0.3336, 0.4998, 0.5724], ["Ga", 0.5016, 0.8355, 0.5722], ["Ga", 0.5005, 0.3339, 0.5725], ["Ga", 0.667, 0.6672, 0.5725], ["Ga", 0.8335, 0.0003, 0.5732], ["Ga", 0.6673, 0.1669, 0.5723], ["Ga", 0.8351, 0.5012, 0.5724], ["Ga", 0.0009, 0.834, 0.573], ["Ga", 0.0002, 0.3343, 0.5727], ["N", 0.0, 0.5, 0.5581], ["N", 0.1667, 0.8333, 0.5581], ["N", 0.0, 0.0, 0.5581], ["N", 0.1667, 0.3333, 0.5581], ["N", 0.3333, 0.6667, 0.5581], ["N", 0.3333, 0.1667, 0.5581], ["N", 0.5, 0.5, 0.5581], ["N", 0.6667, 0.8333, 0.5581], ["N", 0.5, 0.0, 0.5581], ["N", 0.6667, 0.3333, 0.5581], ["N", 0.8333, 0.6667, 0.5581], ["N", 0.8333, 0.1667, 0.5581], ["Ga", 0.0, 0.5, 0.5141], ["Ga", 0.1667, 0.8333, 0.5141], ["Ga", 0.0, 0.0, 0.5141], ["Ga", 0.1667, 0.3333, 0.5141], ["Ga", 0.3333, 0.6667, 0.5141], ["Ga", 0.3333, 0.1667, 0.5141], ["Ga", 0.5, 0.5, 0.5141], ["Ga", 0.6667, 0.8333, 0.5141], ["Ga", 0.5, 0.0, 0.5141], ["Ga", 0.6667, 0.3333, 0.5141], ["Ga", 0.8333, 0.6667, 0.5141], ["Ga", 0.8333, 0.1667, 0.5141], ["N", 0.1667, 0.6667, 0.4997], ["N", 0.3333, 1.0, 0.4997], ["N", 0.1667, 0.1667, 0.4997], ["N", 0.3333, 0.5, 0.4997], ["N", 0.5, 0.8333, 0.4997], ["N", 0.5, 0.3333, 0.4997], ["N", 0.6667, 0.6667, 0.4997], ["N", 0.8333, 1.0, 0.4997], ["N", 0.6667, 0.1667, 0.4997], ["N", 0.8333, 0.5, 0.4997], ["N", 0.0, 0.8333, 0.4997], ["N", 1.0, 0.3333, 0.4997], ["Ga", 0.1667, 0.6667, 0.4557], ["Ga", 0.3333, 1.0, 0.4557], ["Ga", 0.1667, 0.1667, 0.4557], ["Ga", 0.3333, 0.5, 0.4557], ["Ga", 0.5, 0.8333, 0.4557], ["Ga", 0.5, 0.3333, 0.4557], ["Ga", 0.6667, 0.6667, 0.4557], ["Ga", 0.8333, 1.0, 0.4557], ["Ga", 0.6667, 0.1667, 0.4557], ["Ga", 0.8333, 0.5, 0.4557], ["Ga", 0.0, 0.8333, 0.4557], ["Ga", 1.0, 0.3333, 0.4557], ["N", 0.0, 0.5, 0.4413], ["N", 0.1667, 0.8333, 0.4413], ["N", 0.0, 0.0, 0.4413], ["N", 0.1667, 0.3333, 0.4413], ["N", 0.3333, 0.6667, 0.4413], ["N", 0.3333, 0.1667, 0.4413], ["N", 0.5, 0.5, 0.4413], ["N", 0.6667, 0.8333, 0.4413], ["N", 0.5, 0.0, 0.4413], ["N", 0.6667, 0.3333, 0.4413], ["N", 0.8333, 0.6667, 0.4413], ["N", 0.8333, 0.1667, 0.4413], ["Ga", 0.0, 0.5, 0.3973], ["Ga", 0.1667, 0.8333, 0.3973], ["Ga", 0.0, 0.0, 0.3973], ["Ga", 0.1667, 0.3333, 0.3973], ["Ga", 0.3333, 0.6667, 0.3973], ["Ga", 0.3333, 0.1667, 0.3973], ["Ga", 0.5, 0.5, 0.3973], ["Ga", 0.6667, 0.8333, 0.3973], ["Ga", 0.5, 0.0, 0.3973], ["Ga", 0.6667, 0.3333, 0.3973], ["Ga", 0.8333, 0.6667, 0.3973], ["Ga", 0.8333, 0.1667, 0.3973], ["N", 0.1667, 0.6667, 0.3829], ["N", 0.3333, 1.0, 0.3829], ["N", 0.1667, 0.1667, 0.3829], ["N", 0.3333, 0.5, 0.3829], ["N", 0.5, 0.8333, 0.3829], ["N", 0.5, 0.3333, 0.3829], ["N", 0.6667, 0.6667, 0.3829], ["N", 0.8333, 1.0, 0.3829], ["N", 0.6667, 0.1667, 0.3829], ["N", 0.8333, 0.5, 0.3829], ["N", 0.0, 0.8333, 0.3829], ["N", 1.0, 0.3333, 0.3829], ["H", 0.3333, 1.0, 0.36], ["H", 0.1667, 0.1667, 0.36], ["H", 0.3333, 0.5, 0.36], ["H", 0.5, 0.8333, 0.36], ["H", 0.6667, 0.6667, 0.36], ["H", 0.6667, 0.1667, 0.36], ["H", 0.8333, 0.5, 0.36], ["H", 0.0, 0.8333, 0.36], ["H", 1.0, 0.3333, 0.36], ["Ga", 0.9924, 0.4916, 0.999], ["Ga", 0.1657, 0.8319, 0.9982], ["Ga", 0.9906, 0.99, 0.9987], ["Ga", 0.1651, 0.3292, 0.0066], ["Ga", 0.331, 0.6658, 0.9989], ["Ga", 0.3292, 0.1577, 0.0018], ["Ga", 0.5019, 0.501, 0.003], ["Ga", 0.6602, 0.8254, 0.0013], ["Ga", 0.4993, 0.9982, 0.0003], ["Ga", 0.6669, 0.3295, 0.0014], ["Ga", 0.8371, 0.6646, 0.998], ["Ga", 0.8296, 0.1568, 0.0001], ["N", 0.1617, 0.6609, 0.0125], ["N", 0.3306, 0.9942, 0.0154], ["N", 0.1609, 0.1596, 0.0137], ["N", 0.3314, 0.4985, 0.0147], ["N", 0.4951, 0.8287, 0.0147], ["N", 0.4971, 0.3295, 0.0145], ["N", 0.6706, 0.6643, 0.0149], ["N", 0.8276, 0.9921, 0.0153], ["N", 0.6673, 0.164, 0.0149], ["N", 0.8316, 0.4967, 0.0146], ["N", 0.0011, 0.8314, 0.0143], ["N", 0.9968, 0.3264, 0.0147], ["Ga", 0.1658, 0.6665, 0.0573], ["Ga", 0.3329, 0.9982, 0.0586], ["Ga", 0.1655, 0.1638, 0.0589], ["Ga", 0.3341, 0.5016, 0.0593], ["Ga", 0.4995, 0.8331, 0.0584], ["Ga", 0.5002, 0.3327, 0.0587], ["Ga", 0.669, 0.6675, 0.0586], ["Ga", 0.8329, 0.9992, 0.0585], ["Ga", 0.6668, 0.1662, 0.0585], ["Ga", 0.8334, 0.5005, 0.0582], ["Ga", 0.0004, 0.8329, 0.0578], ["Ga", 0.998, 0.3327, 0.059], ["N", 0.0, 0.5, 0.0728], ["N", 0.1667, 0.8333, 0.0728], ["N", 0.0, 0.0, 0.0728], ["N", 0.1667, 0.3333, 0.0728], ["N", 0.3333, 0.6667, 0.0728], ["N", 0.3333, 0.1667, 0.0728], ["N", 0.5, 0.5, 0.0728], ["N", 0.6667, 0.8333, 0.0728], ["N", 0.5, 0.0, 0.0728], ["N", 0.6667, 0.3333, 0.0728], ["N", 0.8333, 0.6667, 0.0728], ["N", 0.8333, 0.1667, 0.0728], ["Ga", 0.0, 0.5, 0.1168], ["Ga", 0.1667, 0.8333, 0.1168], ["Ga", 0.0, 0.0, 0.1168], ["Ga", 0.1667, 0.3333, 0.1168], ["Ga", 0.3333, 0.6667, 0.1168], ["Ga", 0.3333, 0.1667, 0.1168], ["Ga", 0.5, 0.5, 0.1168], ["Ga", 0.6667, 0.8333, 0.1168], ["Ga", 0.5, 0.0, 0.1168], ["Ga", 0.6667, 0.3333, 0.1168], ["Ga", 0.8333, 0.6667, 0.1168], ["Ga", 0.8333, 0.1667, 0.1168], ["N", 0.1667, 0.6667, 0.1312], ["N", 0.3333, 1.0, 0.1312], ["N", 0.1667, 0.1667, 0.1312], ["N", 0.3333, 0.5, 0.1312], ["N", 0.5, 0.8333, 0.1312], ["N", 0.5, 0.3333, 0.1312], ["N", 0.6667, 0.6667, 0.1312], ["N", 0.8333, 1.0, 0.1312], ["N", 0.6667, 0.1667, 0.1312], ["N", 0.8333, 0.5, 0.1312], ["N", 0.0, 0.8333, 0.1312], ["N", 1.0, 0.3333, 0.1312], ["Ga", 0.1667, 0.6667, 0.1752], ["Ga", 0.3333, 1.0, 0.1752], ["Ga", 0.1667, 0.1667, 0.1752], ["Ga", 0.3333, 0.5, 0.1752], ["Ga", 0.5, 0.8333, 0.1752], ["Ga", 0.5, 0.3333, 0.1752], ["Ga", 0.6667, 0.6667, 0.1752], ["Ga", 0.8333, 1.0, 0.1752], ["Ga", 0.6667, 0.1667, 0.1752], ["Ga", 0.8333, 0.5, 0.1752], ["Ga", 0.0, 0.8333, 0.1752], ["Ga", 1.0, 0.3333, 0.1752], ["N", 0.0, 0.5, 0.1896], ["N", 0.1667, 0.8333, 0.1896], ["N", 0.0, 0.0, 0.1896], ["N", 0.1667, 0.3333, 0.1896], ["N", 0.3333, 0.6667, 0.1896], ["N", 0.3333, 0.1667, 0.1896], ["N", 0.5, 0.5, 0.1896], ["N", 0.6667, 0.8333, 0.1896], ["N", 0.5, 0.0, 0.1896], ["N", 0.6667, 0.3333, 0.1896], ["N", 0.8333, 0.6667, 0.1896], ["N", 0.8333, 0.1667, 0.1896], ["Ga", 0.0, 0.5, 0.2336], ["Ga", 0.1667, 0.8333, 0.2336], ["Ga", 0.0, 0.0, 0.2336], ["Ga", 0.1667, 0.3333, 0.2336], ["Ga", 0.3333, 0.6667, 0.2336], ["Ga", 0.3333, 0.1667, 0.2336], ["Ga", 0.5, 0.5, 0.2336], ["Ga", 0.6667, 0.8333, 0.2336], ["Ga", 0.5, 0.0, 0.2336], ["Ga", 0.6667, 0.3333, 0.2336], ["Ga", 0.8333, 0.6667, 0.2336], ["Ga", 0.8333, 0.1667, 0.2336], ["N", 0.1667, 0.6667, 0.248], ["N", 0.3333, 1.0, 0.248], ["N", 0.1667, 0.1667, 0.248], ["N", 0.3333, 0.5, 0.248], ["N", 0.5, 0.8333, 0.248], ["N", 0.5, 0.3333, 0.248], ["N", 0.6667, 0.6667, 0.248], ["N", 0.8333, 1.0, 0.248], ["N", 0.6667, 0.1667, 0.248], ["N", 0.8333, 0.5, 0.248], ["N", 0.0, 0.8333, 0.248], ["N", 1.0, 0.3333, 0.248], ["H", 0.3333, 1.0, 0.2709], ["H", 0.1667, 0.1667, 0.2709], ["H", 0.3333, 0.5, 0.2709], ["H", 0.5, 0.8333, 0.2709], ["H", 0.6667, 0.6667, 0.2709], ["H", 0.6667, 0.1667, 0.2709], ["H", 0.8333, 0.5, 0.2709], ["H", 0.0, 0.8333, 0.2709], ["H", 1.0, 0.3333, 0.2709], ["O", 0.036, 0.2087, 0.7259], ["O", 0.702, 0.3772, 0.779], ["Hf", 0.2216, 0.6942, 0.6982], ["O", 0.6208, 0.0669, 0.8423], ["Hf", 0.7883, 0.9449, 0.9345], ["O", 0.8684, 0.3542, 0.7224], ["O", 0.8947, 0.6629, 0.887], ["Hf", 0.7918, 0.7658, 0.8666], ["O", 0.2127, 0.8453, 0.6721], ["O", 0.1917, 0.0927, 0.8197], ["In", 0.794, 0.2754, 0.9325], ["O", 0.1228, 0.2898, 0.7911], ["O", 0.4346, 0.317, 0.7858], ["O", 0.837, 0.1796, 0.6735], ["Hf", 0.1666, 0.0351, 0.8652], ["O", 0.2061, 0.3981, 0.8448], ["O", 0.4171, 0.7903, 0.8438], ["O", 0.6052, 0.6165, 0.7255], ["O", 0.2363, 0.389, 0.9305], ["Hf", 0.9442, 0.1546, 0.7683], ["Hf", 0.0862, 0.4511, 0.8133], ["O", 0.8228, 0.4426, 0.8329], ["O", 0.9224, 0.3397, 0.7816], ["O", 0.732, 0.3642, 0.8963], ["Hf", 0.2837, 0.3036, 0.8148], ["O", 0.622, 0.7811, 0.9035], ["Hf", 0.5588, 0.3388, 0.8743], ["O", 0.9505, 0.9634, 0.9588], ["O", 0.5983, 0.3226, 0.7202], ["Hf", 0.6882, 0.2069, 0.7006], ["O", 0.4242, 0.8939, 0.9005], ["O", 0.8821, 0.8638, 0.9067], ["O", 0.9578, 0.9947, 0.783], ["O", 0.6588, 0.5363, 0.857], ["Hf", 0.4898, 0.2217, 0.7559], ["O", 0.9694, 0.441, 0.959], ["Hf", 0.0445, 0.893, 0.8], ["O", 0.1721, 0.9598, 0.9062], ["O", 0.1466, 0.3168, 0.6718], ["Hf", 0.7322, 0.238, 0.8112], ["O", 0.3142, 0.1435, 0.6711], ["O", 0.9751, 0.7597, 0.7658], ["O", 0.9713, 0.3637, 0.8982], ["Hf", 0.916, 0.5027, 0.8728], ["O", 0.8151, 0.1271, 0.9592], ["Hf", 0.5856, 0.9512, 0.7569], ["O", 0.0963, 0.5773, 0.7349], ["O", 0.0953, 0.1717, 0.8837], ["Hf", 0.4865, 0.7, 0.8083], ["O", 0.5628, 0.2679, 0.834], ["In", 0.1402, 0.5128, 0.931], ["O", 0.5391, 0.1106, 0.7854], ["Hf", 0.4911, 0.3288, 0.9423], ["O", 0.6232, 0.7904, 0.7736], ["O", 0.2736, 0.5885, 0.7935], ["O", 0.5176, 0.0534, 0.6726], ["Hf", 0.6784, 0.5115, 0.6959], ["O", 0.1794, 0.8523, 0.9568], ["O", 0.1059, 0.5795, 0.8507], ["Hf", 0.9206, 0.1754, 0.8736], ["O", 0.5062, 0.5057, 0.9612], ["O", 0.7399, 0.067, 0.7249], ["Hf", 0.2255, 0.7343, 0.77], ["O", 0.0597, 0.5291, 0.6731], ["O", 0.7538, 0.0801, 0.9038], ["O", 0.6246, 0.7637, 0.8434], ["O", 0.2522, 0.8448, 0.7288], ["O", 0.1069, 0.6656, 0.9082], ["Hf", 0.9036, 0.5032, 0.7574], ["Hf", 0.4714, 0.6295, 0.9309], ["O", 0.8181, 0.9751, 0.8616], ["O", 0.751, 0.0798, 0.7855], ["O", 0.5137, 0.0705, 0.7295], ["O", 0.3384, 0.1608, 0.9603], ["O", 0.4625, 0.189, 0.9089], ["O", 0.8502, 0.9013, 0.7287], ["O", 0.0007, 0.0203, 0.6735], ["Hf", 0.4757, 0.6532, 0.6999], ["O", 0.9842, 0.8684, 0.845], ["Hf", 0.3556, 0.9915, 0.9303], ["O", 0.6322, 0.7994, 0.9598], ["Hf", 0.0575, 0.3865, 0.7037], ["O", 0.7533, 0.6608, 0.7983], ["O", 0.6591, 0.8298, 0.6739], ["Hf", 0.2721, 0.3784, 0.8866], ["O", 0.2278, 0.8951, 0.7925], ["In", 0.4128, 0.9831, 0.8208], ["O", 0.4582, 0.7903, 0.7261], ["O", 0.3674, 0.7059, 0.6685], ["Hf", 0.3475, 0.0143, 0.6996], ["Hf", 0.0002, 0.7812, 0.926], ["O", 0.9123, 0.2677, 0.8368], ["O", 0.8729, 0.6684, 0.9581], ["Hf", 0.7776, 0.7349, 0.7546], ["Hf", 0.6046, 0.9113, 0.8695], ["O", 0.4617, 0.508, 0.8164], ["O", 0.2675, 0.9238, 0.8556], ["O", 0.6581, 0.3281, 0.9593], ["O", 0.3319, 0.6498, 0.9572], ["O", 0.6993, 0.3563, 0.6702], ["O", 0.4283, 0.8432, 0.7872], ["O", 0.4769, 0.4454, 0.9051], ["O", 0.5096, 0.5106, 0.6726], ["O", 0.3254, 0.5971, 0.8948], ["Hf", 0.8226, 0.9893, 0.6943], ["Hf", 0.6317, 0.4705, 0.8118], ["O", 0.4897, 0.0062, 0.9601], ["O", 0.3035, 0.1348, 0.7297], ["O", 0.0479, 0.5987, 0.7919], ["O", 0.2666, 0.5233, 0.7107], ["In", 0.1789, 0.1763, 0.6982], ["Hf", 0.2637, 0.7416, 0.8749], ["O", 0.8066, 0.5805, 0.7323], ["O", 0.8236, 0.6558, 0.6712], ["O", 0.3399, 0.2597, 0.8618]]}, "structure_after_r2scan": {"lattice_angstrom": [[9.567, 5.524, 0.0], [-9.567, 5.524, 0.0], [0.0, 0.0, 44.474]], "sites_fractional": [["Ga", 0.0054, 0.5027, 0.6314], ["Ga", 0.1716, 0.8396, 0.6305], ["Ga", 0.0005, 0.0046, 0.6322], ["Ga", 0.1675, 0.3348, 0.6324], ["Ga", 0.3397, 0.6759, 0.6285], ["Ga", 0.3335, 0.1669, 0.6307], ["Ga", 0.5035, 0.5028, 0.631], ["Ga", 0.6675, 0.8313, 0.6282], ["Ga", 0.5061, 0.0089, 0.6309], ["Ga", 0.6741, 0.3388, 0.6297], ["Ga", 0.8367, 0.6688, 0.6313], ["Ga", 0.8335, 0.1675, 0.6311], ["N", 0.1692, 0.6712, 0.6162], ["N", 0.3375, 0.0032, 0.6159], ["N", 0.1679, 0.1698, 0.6169], ["N", 0.3349, 0.5029, 0.6175], ["N", 0.5059, 0.8426, 0.6153], ["N", 0.502, 0.3347, 0.6172], ["N", 0.6691, 0.6657, 0.6152], ["N", 0.8345, 0.002, 0.6163], ["N", 0.6715, 0.1715, 0.6156], ["N", 0.8418, 0.5049, 0.616], ["N", 0.0038, 0.8391, 0.6177], ["N", 0.0014, 0.3341, 0.6173], ["Ga", 0.1663, 0.6671, 0.5725], ["Ga", 0.3341, 0.0004, 0.5724], ["Ga", 0.1665, 0.167, 0.573], ["Ga", 0.3333, 0.4996, 0.573], ["Ga", 0.5011, 0.8354, 0.572], ["Ga", 0.5001, 0.3334, 0.5729], ["Ga", 0.6671, 0.666, 0.5721], ["Ga", 0.834, 0.0008, 0.5726], ["Ga", 0.6674, 0.1671, 0.5723], ["Ga", 0.835, 0.501, 0.5726], ["Ga", 0.0003, 0.8343, 0.5732], ["Ga", 0.0001, 0.3334, 0.5731], ["N", 0.0, 0.5, 0.5581], ["N", 0.1667, 0.8333, 0.5581], ["N", 0.0, 0.0, 0.5581], ["N", 0.1667, 0.3333, 0.5581], ["N", 0.3333, 0.6667, 0.5581], ["N", 0.3333, 0.1667, 0.5581], ["N", 0.5, 0.5, 0.5581], ["N", 0.6667, 0.8333, 0.5581], ["N", 0.5, 0.0, 0.5581], ["N", 0.6667, 0.3333, 0.5581], ["N", 0.8333, 0.6667, 0.5581], ["N", 0.8333, 0.1667, 0.5581], ["Ga", 0.0, 0.5, 0.5141], ["Ga", 0.1667, 0.8333, 0.5141], ["Ga", 0.0, 0.0, 0.5141], ["Ga", 0.1667, 0.3333, 0.5141], ["Ga", 0.3333, 0.6667, 0.5141], ["Ga", 0.3333, 0.1667, 0.5141], ["Ga", 0.5, 0.5, 0.5141], ["Ga", 0.6667, 0.8333, 0.5141], ["Ga", 0.5, 0.0, 0.5141], ["Ga", 0.6667, 0.3333, 0.5141], ["Ga", 0.8333, 0.6667, 0.5141], ["Ga", 0.8333, 0.1667, 0.5141], ["N", 0.1667, 0.6667, 0.4997], ["N", 0.3333, 1.0, 0.4997], ["N", 0.1667, 0.1667, 0.4997], ["N", 0.3333, 0.5, 0.4997], ["N", 0.5, 0.8333, 0.4997], ["N", 0.5, 0.3333, 0.4997], ["N", 0.6667, 0.6667, 0.4997], ["N", 0.8333, 1.0, 0.4997], ["N", 0.6667, 0.1667, 0.4997], ["N", 0.8333, 0.5, 0.4997], ["N", 0.0, 0.8333, 0.4997], ["N", 1.0, 0.3333, 0.4997], ["Ga", 0.1667, 0.6667, 0.4557], ["Ga", 0.3333, 1.0, 0.4557], ["Ga", 0.1667, 0.1667, 0.4557], ["Ga", 0.3333, 0.5, 0.4557], ["Ga", 0.5, 0.8333, 0.4557], ["Ga", 0.5, 0.3333, 0.4557], ["Ga", 0.6667, 0.6667, 0.4557], ["Ga", 0.8333, 1.0, 0.4557], ["Ga", 0.6667, 0.1667, 0.4557], ["Ga", 0.8333, 0.5, 0.4557], ["Ga", 0.0, 0.8333, 0.4557], ["Ga", 1.0, 0.3333, 0.4557], ["N", 0.0, 0.5, 0.4413], ["N", 0.1667, 0.8333, 0.4413], ["N", 0.0, 0.0, 0.4413], ["N", 0.1667, 0.3333, 0.4413], ["N", 0.3333, 0.6667, 0.4413], ["N", 0.3333, 0.1667, 0.4413], ["N", 0.5, 0.5, 0.4413], ["N", 0.6667, 0.8333, 0.4413], ["N", 0.5, 0.0, 0.4413], ["N", 0.6667, 0.3333, 0.4413], ["N", 0.8333, 0.6667, 0.4413], ["N", 0.8333, 0.1667, 0.4413], ["Ga", 0.0, 0.5, 0.3973], ["Ga", 0.1667, 0.8333, 0.3973], ["Ga", 0.0, 0.0, 0.3973], ["Ga", 0.1667, 0.3333, 0.3973], ["Ga", 0.3333, 0.6667, 0.3973], ["Ga", 0.3333, 0.1667, 0.3973], ["Ga", 0.5, 0.5, 0.3973], ["Ga", 0.6667, 0.8333, 0.3973], ["Ga", 0.5, 0.0, 0.3973], ["Ga", 0.6667, 0.3333, 0.3973], ["Ga", 0.8333, 0.6667, 0.3973], ["Ga", 0.8333, 0.1667, 0.3973], ["N", 0.1667, 0.6667, 0.3829], ["N", 0.3333, 1.0, 0.3829], ["N", 0.1667, 0.1667, 0.3829], ["N", 0.3333, 0.5, 0.3829], ["N", 0.5, 0.8333, 0.3829], ["N", 0.5, 0.3333, 0.3829], ["N", 0.6667, 0.6667, 0.3829], ["N", 0.8333, 1.0, 0.3829], ["N", 0.6667, 0.1667, 0.3829], ["N", 0.8333, 0.5, 0.3829], ["N", 0.0, 0.8333, 0.3829], ["N", 1.0, 0.3333, 0.3829], ["H", 0.3333, 1.0, 0.36], ["H", 0.1667, 0.1667, 0.36], ["H", 0.3333, 0.5, 0.36], ["H", 0.5, 0.8333, 0.36], ["H", 0.6667, 0.6667, 0.36], ["H", 0.6667, 0.1667, 0.36], ["H", 0.8333, 0.5, 0.36], ["H", 0.0, 0.8333, 0.36], ["H", 1.0, 0.3333, 0.36], ["Ga", 0.9916, 0.4931, 0.999], ["Ga", 0.1653, 0.8339, 0.998], ["Ga", 0.9899, 0.9903, 0.9983], ["Ga", 0.1649, 0.3308, 0.0058], ["Ga", 0.3302, 0.6675, 0.9987], ["Ga", 0.3292, 0.1599, 0.0013], ["Ga", 0.501, 0.5021, 0.0025], ["Ga", 0.6592, 0.8261, 0.0013], ["Ga", 0.4986, 0.0002, 0.9995], ["Ga", 0.6661, 0.3311, 0.0012], ["Ga", 0.8361, 0.6657, 0.998], ["Ga", 0.8297, 0.1588, 0.0002], ["N", 0.1611, 0.6626, 0.0125], ["N", 0.3306, 0.9964, 0.0151], ["N", 0.1604, 0.1608, 0.0134], ["N", 0.331, 0.5001, 0.0146], ["N", 0.4946, 0.8309, 0.0145], ["N", 0.4968, 0.3311, 0.0147], ["N", 0.6694, 0.6651, 0.0149], ["N", 0.8273, 0.9931, 0.0151], ["N", 0.6667, 0.1653, 0.0147], ["N", 0.8309, 0.498, 0.0146], ["N", 0.0005, 0.8322, 0.0143], ["N", 0.9969, 0.3281, 0.0147], ["Ga", 0.1658, 0.6668, 0.0572], ["Ga", 0.3327, 0.9985, 0.0583], ["Ga", 0.1652, 0.164, 0.0586], ["Ga", 0.334, 0.5017, 0.0591], ["Ga", 0.4993, 0.8336, 0.0582], ["Ga", 0.5001, 0.3329, 0.0586], ["Ga", 0.6689, 0.6675, 0.0584], ["Ga", 0.8328, 0.9991, 0.0583], ["Ga", 0.6664, 0.1661, 0.0583], ["Ga", 0.8332, 0.5006, 0.0581], ["Ga", 0.0003, 0.833, 0.0577], ["Ga", 0.9981, 0.3328, 0.0588], ["N", 0.0, 0.5, 0.0728], ["N", 0.1667, 0.8333, 0.0728], ["N", 0.0, 0.0, 0.0728], ["N", 0.1667, 0.3333, 0.0728], ["N", 0.3333, 0.6667, 0.0728], ["N", 0.3333, 0.1667, 0.0728], ["N", 0.5, 0.5, 0.0728], ["N", 0.6667, 0.8333, 0.0728], ["N", 0.5, 0.0, 0.0728], ["N", 0.6667, 0.3333, 0.0728], ["N", 0.8333, 0.6667, 0.0728], ["N", 0.8333, 0.1667, 0.0728], ["Ga", 0.0, 0.5, 0.1168], ["Ga", 0.1667, 0.8333, 0.1168], ["Ga", 0.0, 0.0, 0.1168], ["Ga", 0.1667, 0.3333, 0.1168], ["Ga", 0.3333, 0.6667, 0.1168], ["Ga", 0.3333, 0.1667, 0.1168], ["Ga", 0.5, 0.5, 0.1168], ["Ga", 0.6667, 0.8333, 0.1168], ["Ga", 0.5, 0.0, 0.1168], ["Ga", 0.6667, 0.3333, 0.1168], ["Ga", 0.8333, 0.6667, 0.1168], ["Ga", 0.8333, 0.1667, 0.1168], ["N", 0.1667, 0.6667, 0.1312], ["N", 0.3333, 1.0, 0.1312], ["N", 0.1667, 0.1667, 0.1312], ["N", 0.3333, 0.5, 0.1312], ["N", 0.5, 0.8333, 0.1312], ["N", 0.5, 0.3333, 0.1312], ["N", 0.6667, 0.6667, 0.1312], ["N", 0.8333, 1.0, 0.1312], ["N", 0.6667, 0.1667, 0.1312], ["N", 0.8333, 0.5, 0.1312], ["N", 0.0, 0.8333, 0.1312], ["N", 1.0, 0.3333, 0.1312], ["Ga", 0.1667, 0.6667, 0.1752], ["Ga", 0.3333, 1.0, 0.1752], ["Ga", 0.1667, 0.1667, 0.1752], ["Ga", 0.3333, 0.5, 0.1752], ["Ga", 0.5, 0.8333, 0.1752], ["Ga", 0.5, 0.3333, 0.1752], ["Ga", 0.6667, 0.6667, 0.1752], ["Ga", 0.8333, 1.0, 0.1752], ["Ga", 0.6667, 0.1667, 0.1752], ["Ga", 0.8333, 0.5, 0.1752], ["Ga", 0.0, 0.8333, 0.1752], ["Ga", 1.0, 0.3333, 0.1752], ["N", 0.0, 0.5, 0.1896], ["N", 0.1667, 0.8333, 0.1896], ["N", 0.0, 0.0, 0.1896], ["N", 0.1667, 0.3333, 0.1896], ["N", 0.3333, 0.6667, 0.1896], ["N", 0.3333, 0.1667, 0.1896], ["N", 0.5, 0.5, 0.1896], ["N", 0.6667, 0.8333, 0.1896], ["N", 0.5, 0.0, 0.1896], ["N", 0.6667, 0.3333, 0.1896], ["N", 0.8333, 0.6667, 0.1896], ["N", 0.8333, 0.1667, 0.1896], ["Ga", 0.0, 0.5, 0.2336], ["Ga", 0.1667, 0.8333, 0.2336], ["Ga", 0.0, 0.0, 0.2336], ["Ga", 0.1667, 0.3333, 0.2336], ["Ga", 0.3333, 0.6667, 0.2336], ["Ga", 0.3333, 0.1667, 0.2336], ["Ga", 0.5, 0.5, 0.2336], ["Ga", 0.6667, 0.8333, 0.2336], ["Ga", 0.5, 0.0, 0.2336], ["Ga", 0.6667, 0.3333, 0.2336], ["Ga", 0.8333, 0.6667, 0.2336], ["Ga", 0.8333, 0.1667, 0.2336], ["N", 0.1667, 0.6667, 0.248], ["N", 0.3333, 1.0, 0.248], ["N", 0.1667, 0.1667, 0.248], ["N", 0.3333, 0.5, 0.248], ["N", 0.5, 0.8333, 0.248], ["N", 0.5, 0.3333, 0.248], ["N", 0.6667, 0.6667, 0.248], ["N", 0.8333, 1.0, 0.248], ["N", 0.6667, 0.1667, 0.248], ["N", 0.8333, 0.5, 0.248], ["N", 0.0, 0.8333, 0.248], ["N", 1.0, 0.3333, 0.248], ["H", 0.3333, 1.0, 0.2709], ["H", 0.1667, 0.1667, 0.2709], ["H", 0.3333, 0.5, 0.2709], ["H", 0.5, 0.8333, 0.2709], ["H", 0.6667, 0.6667, 0.2709], ["H", 0.6667, 0.1667, 0.2709], ["H", 0.8333, 0.5, 0.2709], ["H", 0.0, 0.8333, 0.2709], ["H", 1.0, 0.3333, 0.2709], ["O", 0.0637, 0.2281, 0.7302], ["O", 0.6974, 0.3853, 0.7802], ["Hf", 0.2037, 0.6876, 0.695], ["O", 0.611, 0.0775, 0.8444], ["Hf", 0.7828, 0.9489, 0.9348], ["O", 0.8765, 0.3565, 0.7208], ["O", 0.8914, 0.6747, 0.8886], ["Hf", 0.788, 0.7772, 0.867], ["O", 0.201, 0.8462, 0.6725], ["O", 0.1854, 0.0927, 0.8195], ["In", 0.789, 0.2779, 0.9325], ["O", 0.113, 0.2895, 0.7938], ["O", 0.3849, 0.2957, 0.7775], ["O", 0.8106, 0.1523, 0.6731], ["Hf", 0.1632, 0.0421, 0.8651], ["O", 0.2232, 0.4216, 0.8432], ["O", 0.4092, 0.7969, 0.8422], ["O", 0.6128, 0.6236, 0.7252], ["O", 0.2339, 0.3988, 0.9295], ["Hf", 0.9361, 0.1555, 0.7692], ["Hf", 0.0819, 0.4526, 0.8136], ["O", 0.8191, 0.4523, 0.8346], ["O", 0.9112, 0.3345, 0.7821], ["O", 0.7257, 0.3717, 0.8966], ["Hf", 0.285, 0.3042, 0.813], ["O", 0.6198, 0.7886, 0.9036], ["Hf", 0.5532, 0.3474, 0.8736], ["O", 0.9484, 0.9602, 0.9584], ["O", 0.6012, 0.3262, 0.721], ["Hf", 0.6931, 0.2121, 0.7007], ["O", 0.4191, 0.8972, 0.9], ["O", 0.8815, 0.8809, 0.9064], ["O", 0.9438, 0.9891, 0.7823], ["O", 0.661, 0.5503, 0.8584], ["Hf", 0.4837, 0.2213, 0.7561], ["O", 0.9659, 0.4442, 0.9591], ["Hf", 0.0325, 0.8892, 0.8005], ["O", 0.1688, 0.9701, 0.907], ["O", 0.1522, 0.3176, 0.674], ["Hf", 0.7236, 0.2415, 0.8126], ["O", 0.3054, 0.1354, 0.6716], ["O", 0.9963, 0.7884, 0.7618], ["O", 0.9645, 0.3695, 0.8986], ["Hf", 0.9131, 0.5137, 0.8749], ["O", 0.8169, 0.1316, 0.9593], ["Hf", 0.5993, 0.9596, 0.758], ["O", 0.0916, 0.5793, 0.7339], ["O", 0.0902, 0.1832, 0.8819], ["Hf", 0.4824, 0.6981, 0.8073], ["O", 0.5579, 0.2903, 0.832], ["In", 0.1361, 0.5196, 0.9308], ["O", 0.5321, 0.1158, 0.787], ["Hf", 0.491, 0.333, 0.9413], ["O", 0.6296, 0.7896, 0.7751], ["O", 0.2669, 0.5911, 0.7926], ["O", 0.5189, 0.0566, 0.6718], ["Hf", 0.6807, 0.5143, 0.6971], ["O", 0.1769, 0.8577, 0.9568], ["O", 0.0985, 0.583, 0.8507], ["Hf", 0.9112, 0.1787, 0.8739], ["O", 0.4999, 0.5054, 0.9609], ["O", 0.7805, 0.0929, 0.7318], ["Hf", 0.217, 0.7325, 0.7697], ["O", 0.055, 0.5134, 0.6725], ["O", 0.7463, 0.0842, 0.9046], ["O", 0.6124, 0.763, 0.8436], ["O", 0.2876, 0.8361, 0.7274], ["O", 0.102, 0.6701, 0.9078], ["Hf", 0.8971, 0.4906, 0.756], ["Hf", 0.4667, 0.6316, 0.9303], ["O", 0.8053, 0.9808, 0.8606], ["O", 0.7441, 0.0791, 0.7897], ["O", 0.5287, 0.0759, 0.7296], ["O", 0.3383, 0.1682, 0.9599], ["O", 0.458, 0.1931, 0.9079], ["O", 0.8686, 0.9007, 0.7256], ["O", 0.9793, 0.0192, 0.6734], ["Hf", 0.4907, 0.6648, 0.6983], ["O", 0.9813, 0.8812, 0.8471], ["Hf", 0.352, 0.9966, 0.9295], ["O", 0.6297, 0.7999, 0.9599], ["Hf", 0.0774, 0.3922, 0.7071], ["O", 0.8052, 0.6968, 0.8021], ["O", 0.6588, 0.8129, 0.6693], ["Hf", 0.2689, 0.3865, 0.8852], ["O", 0.2183, 0.8841, 0.7949], ["In", 0.4036, 0.9794, 0.8205], ["O", 0.5772, 0.8524, 0.7187], ["O", 0.3665, 0.7167, 0.6691], ["Hf", 0.3541, 0.0103, 0.6993], ["Hf", 0.9948, 0.7966, 0.9271], ["O", 0.9079, 0.2763, 0.8379], ["O", 0.8662, 0.6714, 0.958], ["Hf", 0.7932, 0.7497, 0.7542], ["Hf", 0.5937, 0.9135, 0.8694], ["O", 0.4819, 0.5128, 0.8105], ["O", 0.261, 0.9275, 0.8566], ["O", 0.6553, 0.3299, 0.9593], ["O", 0.3294, 0.6541, 0.9571], ["O", 0.6986, 0.3547, 0.6704], ["O", 0.4274, 0.8415, 0.7833], ["O", 0.4732, 0.4511, 0.9045], ["O", 0.5141, 0.515, 0.6728], ["O", 0.3262, 0.6074, 0.8941], ["Hf", 0.7906, 0.9708, 0.6965], ["Hf", 0.6662, 0.5029, 0.8138], ["O", 0.4879, 0.0128, 0.9594], ["O", 0.3013, 0.1154, 0.729], ["O", 0.0355, 0.5921, 0.7904], ["O", 0.2827, 0.5509, 0.7124], ["In", 0.1596, 0.1509, 0.6997], ["Hf", 0.2563, 0.7449, 0.8742], ["O", 0.8091, 0.5842, 0.7339], ["O", 0.8273, 0.6503, 0.6714], ["O", 0.3364, 0.2658, 0.8614]]}, "definitions": "The barrier for holes is the channel's valence edge less the insulator's, and that for electrons is the insulator's conduction edge less the channel's. By our own rule, the glass's valence edge passes over one filled level for every 20 anions, which in oxides usually puts it 0.2 to 0.7 eV under the highest, and with nitrogen can put it further. Its conduction edge passes over up to as many empty levels that are spread over fewer than ten atoms.", "run_times": ["r²SCAN and HSE06 on the channel's crystal (4 atoms): 11 s on 16 vCPUs (Intel Xeon).", "melt, quench and vibrations of the glass with PET-MAD, 6 runs (106 atoms): 1,585 to 1,782 s each on 4 vCPUs (AMD EPYC, Intel Xeon).", "r²SCAN relaxation of the glass in the DFT code, 6 runs (106 atoms): 212 to 595 s each on 16 vCPUs (AMD EPYC).", "levels of the glass in the DFT code, once with HSE06 and twice with dielectric-dependent PBE0, 6 runs (106 atoms): 540 to 1,050 s each on 16 vCPUs (AMD EPYC).", "melt and quench of the insulator on the channel with PET-MAD, 10 runs (283 atoms): 709 to 3,453 s each on 16 vCPUs (AMD EPYC, Intel Xeon).", "r²SCAN relaxation of the stack in the DFT code, 10 runs (373 atoms): 553 to 808 s each on 16 vCPUs (AMD EPYC, Intel Xeon)."]}